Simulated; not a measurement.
{"formula": "Na2PuGeS4", "space_group": "P2/m", "property": "effective masses", "method": {"name": "r²SCAN without spin–orbit coupling or phonons, as the bare bands' conductivity masses, averaged over each edge's carriers at 300 K", "program": "Our DFT code and BoltzTraP2 26.3.1", "known_error": "We have no test on magnets or on bands as narrow as its electrons', whose masses depend strongly on the functional, and whose real carriers often hop as small polarons."}, "notes": ["A carrier's mass is the harmonic mean over directions.", "The distance to the next band is the least at one k-point, among the states within 0.1 eV of the edge.", "The moments are held in their order, which a real crystal may have lost at 300 K. Another order, even of nearly the same energy, can halve or double a heavy mass.", "In reality an actinide's 5f bands are much changed by spin–orbit coupling and by correlation, which are left out, so the figures for any edge that is made of them are only a rough guide.", "The remaining notes are on the crystal's structure and ground state.", "A partly filled 5f shell has several states in r²SCAN, and a calculation can end in one that is up to 0.1 eV per atom above the lowest, with another gap and another ranking of the magnetic orders.", "r²SCAN puts the filled 5f levels of plutonium too high and the empty ones too low, so the real gap may be much wider than r²SCAN's.", "r²SCAN can choose the wrong magnetic order, or give one to a crystal that really has none."], "caution": "Some of these results are doubtful; see the notes after them.", "structure": {"cell": {"a": 6.868, "b": 3.979, "c": 6.879, "beta": 108.92}, "sites": [["Na", "1a", 0, 0, 0], ["Na", "1e", 0.5, 0.5, 0], ["Pu", "1f", 0, 0.5, 0.5], ["Ge", "1g", 0.5, 0, 0.5], ["S", "2m", 0.2421, 0, 0.7248], ["S", "2n", 0.2547, 0.5, 0.2797]], "relaxed_in": "r²SCAN", "starting_structure": "a calculated one from the Alexandria database"}, "values": {"electron_mass_mₑ": 31, "electron_masses_by_direction_mₑ": {"along a": 22, "along b": 37, "normal to the ab plane": 42}, "electron_density_of_states_mass_mₑ": 19, "effective_density_of_conduction_states_at_300_K_per_cm3": 2e+21, "distance_to_the_next_conduction_band_of_its_spin_eV": 0.0, "hole_mass_mₑ": 1.2, "hole_masses_by_direction_mₑ": {"at 3° from a": 0.58, "along b": 1.5, "at 3° from the normal to the ab plane": 5.6}, "hole_density_of_states_mass_mₑ": 4.2, "effective_density_of_valence_states_at_300_K_per_cm3": 2.2e+20, "distance_to_the_next_valence_band_of_its_spin_eV": 0.0}, "ground_state": {"method": "r²SCAN", "program": "our DFT code", "energy_above_hull_meV_per_atom": 101, "magnetic_order": "antiferromagnetic"}, "repeats": [{"of": "a calculation of effective masses", "report": ["Carrier masses, on the structure that our DFT code relaxed, by BoltzTraP2 on VASP's bands in r²SCAN without spin–orbit coupling, whose gap is 0.47 eV. They are averaged over the carriers in all of a band edge's valleys at 300 K, with one relaxation time.", "Electrons: 20.6 mₑ at 2° from a, 41.9 along b and 56 at 2° from the normal to the ab plane, with a harmonic mean of 33.2. Their density-of-states mass, with all bands and valleys, is 19.6 mₑ. At the edge's own wavevector, the next band of its spin lies 0.11 eV higher. Among the states within 0.1 eV of the edge, that vertical distance falls to zero.", "Holes: 0.57 mₑ at 3° from a, 1.56 along b and 6.15 at 3° from the normal to the ab plane, with a harmonic mean of 1.18. Their density-of-states mass, with all bands and valleys, is 4.08 mₑ. At the edge's own wavevector, the next band of its spin lies 0.22 eV lower. Among the states within 0.1 eV of the edge, that vertical distance falls to zero.", "A mass over 50 mₑ is only rough, and the interpolation's noise can make it far too light.", "The magnetic cell is twice as large as the crystal's primitive cell. That folds the bands, so the next band can be the same one, brought from another wavevector.", "Each run chooses its own uniform k-mesh, which here has 162 points, so part of any difference from another run may be the mesh's.", "In reality an actinide's 5f bands are much changed by spin–orbit coupling and by correlation, which are left out, so the figures for any edge that is made of them are only a rough guide."], "run_times": {"this_calculation": ["BoltzTraP2, band interpolation and Boltzmann transport (16 atoms, 10 bands, 622 irreducible k-points): 25 s on 4 vCPUs (AMD EPYC)."]}}], "notes_on_the_results": {"notes": ["The gap of these bands, 0.45 eV, is well under HSE06's, 0.94, so their edges may be other states than the real ones, or have other shapes.", "The magnetic cell is twice as large as the crystal's primitive cell. That folds the bands, so the next band can be the same one, brought from another wavevector.", "The remaining notes are on the crystal's structure and ground state.", "The ground state's moments on plutonium are the spins alone, without the orbital moments that spin–orbit coupling brings. The real moments on plutonium, and their order, may be quite different, or they may vanish."]}, "run_times": {"this_property": ["Our DFT code, r²SCAN single point with band energies, 6 runs (16 atoms, 120 k-points, spin-polarised): from 42 s (bands at 258 k-points) to 2.1 min (bands at 320 k-points) on 16 vCPUs, summing to 8.4 min.", "BoltzTraP2, band interpolation and Boltzmann transport (16 atoms, 10 bands, 644 irreducible k-points): 34 s on 4 vCPUs (AMD EPYC).", "Together these used 2.3 vCPU-hours."]}}